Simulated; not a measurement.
{"formula": "Bi4Cu3V2O14", "space_group": "P-1", "property": "a calculation that gave no result", "of": {"calculation": "magnetocrystalline anisotropy", "settings": {"functional": "r2SCAN", "self-consistent": false}}, "method": {"name": "magnetocrystalline anisotropy, for the crystal as relaxed in r²SCAN", "program": "dft"}, "notes": ["The remaining notes are on the crystal's structure and ground state.", "r²SCAN can choose the wrong magnetic order, or give one to a crystal that really has none."], "caution": "The crystal's structure or ground state is in some doubt; see the notes after the results.", "structure": {"cell": {"a": 5.307, "b": 7.96, "c": 8.068, "alpha": 74.55, "beta": 89.72, "gamma": 70.67}, "sites": [["Bi", "2i", 0.1118, 0.7945, 0.6987], ["Bi", "2i", 0.4333, 0.1543, 0.639], ["Cu", "1a", 0, 0, 0], ["Cu", "2i", 0.3605, 0.2225, 0.0202], ["V", "2i", 0.255, 0.5722, 0.2487], ["O", "2i", 0.0082, 0.3431, 0.9035], ["O", "2i", 0.194, 0.6847, 0.4058], ["O", "2i", 0.2201, 0.0463, 0.1661], ["O", "2i", 0.2474, 0.9989, 0.5045], ["O", "2i", 0.2922, 0.9251, 0.8581], ["O", "2i", 0.3374, 0.3346, 0.3334], ["O", "2i", 0.4715, 0.3904, 0.8456]], "relaxed_in": "r²SCAN", "starting_structure": "a measured one from the Crystallography Open Database"}, "ground_state": {"method": "r²SCAN", "program": "dft", "energy_above_hull_meV_per_atom": 0, "magnetic_order": "antiferromagnetic"}, "notes_on_the_results": {"notes": ["The anisotropy is not settled, since spin–orbit coupling cants the spins or mixes the levels too strongly for second variation to hold. Second variation gives K = 0.64 MJ/m³, which isn't given as a value. Spin–orbit coupling is added to the collinear state by second variation. In r²SCAN the spin moments within atomic spheres are Cu1 ±0.63, Cu2 ±0.64, O1 ±0.04, O3 ±0.16, O7 ±0.05 μB. Without spin–orbit coupling, and on a rough k-mesh, the gap is about 1.4 eV. The finest k-mesh has 144 points, with 325 empty bands and a smearing of 0.05 eV.", "The remaining notes are on the crystal's structure and ground state.", "Without a U, the gap in r²SCAN of a compound with moments on an open d shell can be several times too narrow."]}, "run_times": {"this_calculation": ["r²SCAN single point with force-theorem magnetic anisotropy, 2 runs (46 atoms, 18 k-points, spin-polarised): 1.9 min and 14 min (144-point k-mesh for the non-self-consistent bands) on 16 vCPUs (AMD EPYC).", "pymatgen, Ewald sums of magnetic dipoles: 2 s on 4 vCPUs (AMD EPYC).", "Together these used 4.3 vCPU-hours."]}}